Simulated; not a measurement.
{"formula": "SrYAuSe3", "space_group": "Cmcm", "property": "band gap under pressure", "method": {"name": "r²SCAN+rVV10, from cells of slightly less and more volume with the shape and atoms relaxed, at 0 K", "program": "dft", "known_error": "In our tests of r²SCAN on nine mostly stiff crystals without moments, the gap's dE/d ln V was on average 1.0 eV from the measured one and its dE/dP 7 meV per GPa, though a soft crystal's error per GPa can be many times that."}, "notes": ["The slopes leave out spin–orbit coupling, which can change them.", "The remaining notes are on the crystal's structure and ground state.", "The gap in r²SCAN+rVV10 is typically 20 to 30% too narrow, by our tests."], "caution": "Some of these results are doubtful; see the notes after them.", "values": {"gap_slope_with_pressure_meV_per_GPa": 9.5, "gap_slope_with_log_volume_eV": -0.52, "least_direct_gap_slope_with_log_volume_eV": -0.52, "hydrostatic_bulk_modulus_GPa": 55.0}, "structure": {"cell": {"a": 4.124, "b": 13.713, "c": 10.616}, "sites": [["Sr", "4c", 0, 0.2426, 0.25], ["Y", "4a", 0, 0, 0], ["Au", "4c", 0, 0.5334, 0.25], ["Se", "4c", 0, 0.9109, 0.25], ["Se", "8f", 0, 0.3566, 0.5533]], "relaxed_in": "r²SCAN+rVV10", "starting_structure": "a calculated one from the Alexandria database"}, "ground_state": {"method": "r²SCAN+rVV10", "program": "dft", "energy_above_hull_meV_per_atom": 50, "band_gap_eV": 1.55, "band_gap_with_spin_orbit_eV": 1.48, "magnetic_order": "none"}, "notes_on_the_results": {"notes": ["With 2% less and more volume (steps of 0.02 in ln V), and the shape and atoms relaxed, the pressure changes by +1.15 and −1.05 GPa, which is a bulk modulus of 55.0 GPa. Each 1% of volume changes a by 0.27%, b by 0.37% and c by 0.36%.", "The r²SCAN+rVV10 gap changes by +9 meV when squeezed and by −12 meV when stretched, so dE/d ln V is −0.52 eV and dE/dP is 9.5 meV per GPa.", "The gap stays direct, so the least direct gap has nearly the same slope.", "A slope of under 1 eV in the volume is within the method's error, so even its sign is unsure."]}, "run_times": {"this_property": ["r²SCAN+rVV10 relaxation in a fixed cell, 6 runs (12 atoms, 144 k-points): from 8 s (1 step) to 17 s (5 steps) on 16 vCPUs, summing to 76 s.", "r²SCAN+rVV10 single point with band energies, 3 runs (12 atoms, 48 k-points, bands at 31 k-points): 16 to 17 s each on 4 vCPUs (Intel Xeon), summing to 49 s.", "Together these used 24 vCPU-minutes."]}}